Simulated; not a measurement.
{"formula": "Cs2CaPaS4", "space_group": "P2/m", "property": "band gap", "method": {"name": "HSE06, without phonons or spin–orbit coupling", "program": "dft", "known_error": "We have no test on such magnets, and in our tests on four magnetic dioxides of actinides HSE06 missed the measured gap by 0.3 eV on average."}, "notes": ["Whether the gap is direct is judged in the zone of the magnetic cell, which is twice as large as the crystal's primitive cell and folds its bands.", "Spin–orbit coupling, which is left out, splits a partly filled f shell, and may change this gap markedly.", "The remaining notes are on the crystal's structure and ground state.", "Few compounds of Pa have been made, so a missing competing phase is likelier than usual.", "A partly filled 5f shell has several states in r²SCAN, and a calculation can end in one that is up to 0.1 eV per atom above the lowest, with another gap and another ranking of the magnetic orders.", "r²SCAN puts the filled 5f levels of protactinium too high and the empty ones too low, so the real gap may be much wider than r²SCAN's.", "r²SCAN+rVV10 can choose the wrong magnetic order, or give one to a crystal that really has none."], "caution": "The crystal's structure or ground state is in some doubt; see the notes after the results.", "values": {"band_gap_eV": 1.84, "gap_type": "indirect, but nearly direct", "least_direct_gap_eV": 1.85, "band_gap_with_spin_orbit_eV": null}, "structure": {"cell": {"a": 7.148, "b": 4.183, "c": 8.362, "beta": 106.76}, "sites": [["Cs", "1a", 0, 0, 0], ["Cs", "1e", 0.5, 0.5, 0], ["Ca", "1f", 0, 0.5, 0.5], ["Pa", "1g", 0.5, 0, 0.5], ["S", "2m", 0.2426, 0, 0.6834], ["S", "2n", 0.2818, 0.5, 0.3153]], "relaxed_in": "r²SCAN+rVV10", "starting_structure": "a calculated one from the Alexandria database"}, "ground_state": {"method": "r²SCAN+rVV10", "program": "dft", "energy_above_hull_meV_per_atom": 0, "band_gap_eV": 0.51, "band_gap_with_spin_orbit_eV": 0.36, "magnetic_order": "antiferromagnetic"}, "notes_on_the_results": {"notes": ["HSE06 with spin–orbit coupling isn't set up here for magnets. The change that the coupling makes in r²SCAN+rVV10 would leave a gap of 1.70 eV, but what it does to this partly filled shell there needn't hold in HSE06.", "The remaining notes are on the crystal's structure and ground state.", "The ground state's moments on protactinium are the spins alone, without the orbital moments that spin–orbit coupling brings. The real moments on protactinium, and their order, may be quite different, or they may vanish."]}, "run_times": {"this_property": ["HSE06 single point with band energies (16 atoms, 24 k-points, bands at 8 k-points, spin-polarised): 6.5 min on 16 vCPUs (AMD EPYC).", "HSE06 single point with band energies (16 atoms, 24 k-points, bands at 8 k-points, spin-polarised): 6.5 min on 32 vCPUs (Intel Xeon).", "PBEsol+U single point, 3 runs (16 atoms, 6 k-points, spin-polarised): 12 to 46 s each on 4 vCPUs (Intel Xeon), summing to 1.7 min.", "PBEsol+U search for the lowest filling of the orbitals (16 atoms, 6 k-points, spin-polarised, light settings): 94 s on 4 vCPUs (Intel Xeon).", "Together these used 5.4 vCPU-hours."]}}